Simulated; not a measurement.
{"formula": "BeSO4", "space_group": "I-4", "property": "lattice thermal conductivity", "of": {"temperature_K": 300}, "method": {"name": "the phonons' Boltzmann equation with three-phonon, four-phonon and isotope scattering, and wave-like tunnelling between branches, on forces from r²SCAN", "program": "The DFT code, phono3py 4.13 and FourPhonon 1.3, with our own scripts for the force constants", "known_error": "In our test of r²SCAN near 300 K on 44 crystals that are bonded in three dimensions, it lay typically 13% above single crystals' measured values and 50% above polycrystals', and one in ten was off by a factor of 2."}, "notes": ["The conductivity is a mean over directions, for the perfect lattice as it is at 0 K, whether or not that survives to this temperature.", "The force constants were fitted to the forces in 244 randomly displaced supercells, with Born charges found by perturbation theory with r²SCAN.", "The strongest bonds set the cubic forces' share, which says little of a loosely held atom.", "The carriers' medians are weighted by the heat that each mode carries, and that of the free path needn't be the product of the other two. These medians follow whichever modes still carry the heat, so more scattering can raise them.", "Branches are counted from the lowest at each wavevector.", "The phonons' mesh has 2,366 wavevectors, and a listed mode's share of the heat is that of all its equivalent wavevectors together. The modes nearest Γ also stand for the longer waves that the mesh misses, so their shares, and those of the lowest frequencies, depend on the mesh. The four-phonon rates are sampled at random, so the lifetime and share of a mode that is scattered mostly that way can be far off.", "Tunnelling between branches is in the conductivity, and is left out of the shares of the heat and of the medians.", "The grains' walls are taken to scatter every phonon. The values by axis within one grain include tunnelling.", "The crystal is taken as perfectly ordered, and any mixing of its elements on one kind of site, as in a solid solution, would usually lower the conductivity, and greatly if their masses differ widely.", "Wavevectors q are in the reciprocal axes of the conventional cell.", "The remaining notes are on the crystal's structure and ground state.", "The gap in r²SCAN is typically 20 to 30% too narrow, by our tests."], "values": {"conductivity_W_per_m_K": 16, "conductivity_by_axis_W_per_m_K": {"a": 18, "b": 18, "c": 14}, "isotopically_pure_conductivity_W_per_m_K": 16, "conductivity_in_100_nm_grains_W_per_m_K": 12, "conductivity_by_axis_within_one_100_nm_grain_W_per_m_K": {"a": 12, "b": 12, "c": 9.9}, "frequency_below_which_heat_is_carried_in_100_nm_grains_cm-1": {"50%": 127, "90%": 255}, "percent_of_heat_by_the_lowest_three_branches_in_100_nm_grains": 83, "lattice_thermal_diffusivity_mm2_per_s": 8.2, "isochoric_heat_capacity_MJ_per_m3_K": 1.99, "heat_carriers": {"median_free_path_nm": 23, "median_speed_km_per_s": 4.1, "median_lifetime_ps": 5.1, "percent_of_heat_capacity_that_carries_half_the_heat": 4.8}, "frequency_below_which_heat_is_carried_cm-1": {"50%": 106, "90%": 232}, "percent_of_heat_by_frequency_cm-1": {"0 to 50": 19, "50 to 100": 26, "100 to 150": 27, "150 to 200": 12, "200 to 250": 7, "250 to 300": 2, "300 to 350": 1, "over 350": 4}, "percent_of_heat_by_branch": {"1": 23, "2": 34, "3": 31, "4": 4, "5": 3, "6": 1, "7 to 18": 4}, "modes_that_carry_the_most_heat": [{"branch": 3, "at": "q = (1/13, 0, 0)", "equivalent_wavevectors": 4, "frequency_cm-1": 34, "speed_km_per_s": 5.9, "lifetime_ps": 100, "percent_of_heat": 3.8}, {"branch": 3, "at": "q = (1/13, 1/13, 0)", "equivalent_wavevectors": 4, "frequency_cm-1": 40, "speed_km_per_s": 5.0, "lifetime_ps": 78, "percent_of_heat": 1.8}, {"branch": 3, "at": "q = (0, 0, 1/7)", "equivalent_wavevectors": 2, "frequency_cm-1": 45, "speed_km_per_s": 6.5, "lifetime_ps": 63, "percent_of_heat": 1.7}, {"branch": 2, "at": "q = (1/13, 0, 1/7)", "equivalent_wavevectors": 8, "frequency_cm-1": 36, "speed_km_per_s": 4.2, "lifetime_ps": 39, "percent_of_heat": 1.4}, {"branch": 2, "at": "q = (1/13, 0, 0)", "equivalent_wavevectors": 4, "frequency_cm-1": 24, "speed_km_per_s": 4.1, "lifetime_ps": 79, "percent_of_heat": 1.4}, {"branch": 2, "at": "q = (1/13, 1/13, 0)", "equivalent_wavevectors": 4, "frequency_cm-1": 36, "speed_km_per_s": 5.3, "lifetime_ps": 49, "percent_of_heat": 1.2}, {"branch": 3, "at": "q = (1/13, 0, 1/7)", "equivalent_wavevectors": 8, "frequency_cm-1": 57, "speed_km_per_s": 6.1, "lifetime_ps": 16, "percent_of_heat": 1.2}, {"branch": 2, "at": "q = (1/13, 1/13, 1/7)", "equivalent_wavevectors": 8, "frequency_cm-1": 48, "speed_km_per_s": 4.5, "lifetime_ps": 32, "percent_of_heat": 1.2}], "heat_capacity_weighted_anharmonic_linewidth_percent_of_frequency": 1.2, "cubic_forces_at_classical_thermal_displacements_percent_of_harmonic": 12, "four_phonon_percent_of_heat_carrying_phonons_scattering": 25, "tunnelling_percent_of_conductivity": 1}, "structure": {"cell": {"a": 4.494, "c": 6.913}, "sites": [["Be", "2a", 0, 0, 0], ["S", "2c", 0, 0.5, 0.25], ["O", "8g", 0.1371, 0.2665, 0.13]], "relaxed_in": "r²SCAN", "starting_structure": "a measured one from the Crystallography Open Database"}, "ground_state": {"method": "r²SCAN", "program": "dft", "energy_above_hull_meV_per_atom": 0, "magnetic_order": "none"}, "notes_on_the_results": {"notes": ["The conductivity would be 38% higher without four-phonon scattering, and unchanged in the relaxation-time approximation.", "Our own correction for the longest sound waves, which phono3py's mesh samples poorly, gives 7% of the conductivity.", "By the fitted force constants, the lowest optical mode at Γ is 184 cm⁻¹, with 99% of its kinetic energy on O; and the lowest mode of the waves that double the cell, at q = (1/2, 0, 1/2), is 71 cm⁻¹, with 69% of its kinetic energy on O and 26% on S. A mode can be low because its atoms are heavy, so these shares needn't show which atom is held most loosely.", "A separate calculation of its harmonic spectrum, by frozen waves, found no imaginary mode at its own wavevectors."]}, "run_times": {"this_property": ["Drawing of randomly displaced supercells: 1 s on 4 vCPUs (Intel Xeon).", "r²SCAN single point, 248 runs: from 4 s (24 atoms, 2×2×2 k-mesh) to 13 s (30 atoms, 12 k-points) on 4 vCPUs (AMD EPYC), summing to 31 min.", "r²SCAN DFPT permittivity and Born charges with their ground state (6 atoms, 5×5×5 k-mesh, further k-points of its own for the field's response): 6 s on 4 vCPUs (AMD EPYC).", "phono3py and FourPhonon, phonon Boltzmann transport with three-phonon scattering and randomly sampled four-phonon processes, after a fit of force constants to given forces (6 atoms, 2,366 three-phonon q-points): 5.1 min on 16 vCPUs (AMD EPYC).", "Together these used 3.4 vCPU-hours."]}}